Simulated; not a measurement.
{"formula": "ZnFe2O4", "space_group": "Fd-3m", "property": "the electronic and static permittivities, Born charges and optical vibrations at Γ", "method": {"name": "the dielectric response, starting from the crystal as relaxed in r²SCAN+D4", "program": "our DFT code", "run_in": "r²SCAN+D4, with HSE06's ε∞", "as_run": ["Our DFT code calculated the vibrations at Γ and the Born charges in r²SCAN+D4, from the forces and the Berry phases with atoms moved, for the relaxed crystal, in its magnetic order and averaged over that order's domains. Perturbation theory here doesn't take that functional with spin, so the electronic permittivity is HSE06's, on the same structure. In our tests HSE06's electronic permittivity was 5% below the measured one in MnO, and 7 to 25% below PBEsol+U's in four oxides."], "by_quantity": ["birefringence: HSE06, on the structure from r²SCAN+D4, of the electrons alone, at long wavelengths; in size", "electronic permittivity: HSE06, on the structure from r²SCAN+D4", "refractive index: HSE06, on the structure from r²SCAN+D4, of the electrons alone, at long wavelengths"], "in_general": "Perturbation theory gives the electronic permittivity and, except in most magnets, the Born charges. Where it can't take the ground state's functional, another stands in. Harmonic vibrations give the ions' part. Against measurements, r²SCAN's electronic permittivity was typically 5% off (HSE06's 2%), at worst 31% high or 66% low, and the top frequency 3%. Across 120 crystals, r²SCAN's static permittivity was typically 4% off below 20, and 21% above. Our DFT code gives the electrons' response and force constants. A repeat uses VASP. Our own scripts take slopes where runs give only forces or Berry phases, impose symmetry and sum rules, find the modes, and apply Gonze and Lee's formulas."}, "notes": ["Our DFT code calculated the vibrations at Γ and the Born charges in r²SCAN+D4, from the forces and the Berry phases with atoms moved, for the relaxed crystal, in its magnetic order and averaged over that order's domains. Perturbation theory here doesn't take that functional with spin, so the electronic permittivity is HSE06's, on the same structure. In our tests HSE06's electronic permittivity was 5% below the measured one in MnO, and 7 to 25% below PBEsol+U's in four oxides."], "structure": {"origin_choice": 2, "cell": {"a": 8.468}, "sites": [["Zn", "8a", 0.125, 0.125, 0.125], ["Fe", "16d", 0.5, 0.5, 0.5], ["O", "32e", 0.26, 0.26, 0.26]], "relaxed_in": "r²SCAN+D4", "starting_structure": "a measured one from the Crystallography Open Database"}, "values": {"electronic_permittivity": "4.79 (in HSE06, on the structure from r²SCAN+D4)", "static_permittivity": 21.3, "refractive_index": "2.189 (in HSE06, on the structure from r²SCAN+D4)", "birefringence": "0 (in HSE06, on the structure from r²SCAN+D4)", "lowest_optical_vibration_at_Γ_in_cm⁻¹": "101 (in r²SCAN+D4)", "highest_vibration_at_Γ_without_the_longitudinal_shift_in_cm⁻¹": "637 (in r²SCAN+D4)", "highest_vibration_at_Γ_with_the_longitudinal_shift_in_cm⁻¹": 643}, "notes_on_the_results": {"notes": ["Electronic permittivity ε∞, with the ions held: 4.79. Well below the gap and above the vibrations, the mean gives a refractive index of 2.189.", "Born charges in e, as means over directions: Zn +2.49, Fe +3.81 (principal values +3.09, +3.09 and +5.26), O −2.53.", "Static permittivity, with the ions free and the cell held: 21.3. Of the 16.5 that the ions add to the mean, 14.1 comes from the vibration at 283 cm⁻¹ (kinetic energy 53% O, 34% Fe and 12% Zn) and 1.93 from that at 329 cm⁻¹ (63% Fe, 26% O and 11% Zn). The polar vibrations' mean frequency, weighted by what each adds and taken over inverse squares, is 290 cm⁻¹.", "Optical vibrations at Γ, without the longitudinal shift, in cm⁻¹: 101 (×3), 157* (×3), 172 (×3), 189 (×2), 283* (×3), 294 (×3), 329* (×3), 331 (×3), 332 (×2), 392, 416 (×3), 463 (×2), 492* (×3), 546 (×3), 614, 637. Those marked * are infrared-active. The lowest one's kinetic energy is 97% Fe, and the highest one's 100% O. With the field that a long polar wave brings, the highest frequency in any direction is 643 cm⁻¹, and that vibration's kinetic energy is 73% O and 23% Fe.", "For comparison, the crystal was relaxed again and calculated wholly in PBEsol, with a U of 3.5 eV on Fe, without dispersion forces. Its volume there is 1.2% smaller. That gives a mean electronic permittivity of 6.46 and a static one of 18.7, with the lowest vibration at 111 cm⁻¹."]}, "run_times": {"this_calculation": ["Our DFT code, r²SCAN+D4 finite-difference Γ-point phonons with their ground state (28 atoms, 72 k-points, spin-polarised): 34 min on 16 vCPUs (Intel Xeon).", "Our DFT code, r²SCAN+D4 single point with Berry-phase polarisation, 22 runs (28 atoms, 245 k-points, spin-polarised): 5.2 to 16 min each on 16 vCPUs, summing to 3.4 h.", "Our DFT code, HSE06 single point (28 atoms, 36 k-points, spin-polarised): 7.7 min on 16 vCPUs (Intel Xeon).", "Our DFT code, HSE06 DFPT permittivity and Born charges with their ground state (28 atoms, 36 k-points, spin-polarised): 31 min on 32 vCPUs (AMD EPYC).", "Our DFT code, PBEsol+U single point, 2 runs (28 atoms, spin-polarised): 38 s (36 k-points) and 77 s (150 k-points) on 4 vCPUs (AMD EPYC).", "Our DFT code, PBEsol+U relaxation (28 atoms, 36 k-points, spin-polarised, 5 steps): 36 s on 16 vCPUs (AMD EPYC).", "Our DFT code, PBEsol+U single point with band energies, 2 runs (28 atoms, 150 k-points, spin-polarised): 30 s (bands at 14 k-points) and 50 s (bands at 65 k-points) on 16 vCPUs (AMD EPYC).", "Our DFT code, PBEsol+U DFPT Γ-point phonons, permittivity and Born charges with their ground state (28 atoms, 64 k-points, 64-point k-mesh for the field's response in a reduced basis, spin-polarised): 26 min on 16 vCPUs (AMD EPYC).", "Together these used 90 vCPU-hours."]}}